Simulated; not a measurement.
{"formula": "BaAgSF", "space_group": "P4/nmm", "property": "spin–orbit splittings at the band edges", "method": {"name": "r²SCAN with spin–orbit coupling", "program": "dft", "known_error": "In our tests on 11 semiconductors with no atom heavier than tellurium, r²SCAN's split-off energies were typically 5% under the measured ones (in Carrier and Wei, arXiv:cond-mat/0403409), while its gaps are usually too narrow, and its spin splittings have had only one test against measurement (Sakano et al., arXiv:1205.3005)."}, "notes": ["The bands, and so the gap, were made self-consistent with spin–orbit coupling, with no atom moved.", "The crystal has an inversion, which with time reversal keeps every level twofold, so no band's spins are split.", "The remaining notes are on the crystal's structure and ground state.", "r²SCAN puts Cu's and Ag's filled d levels too high, so such a compound's gap is typically 0.6 to 1.1 eV too narrow, and can close."], "structure": {"origin_choice": 2, "cell": {"a": 4.245, "c": 9.367}, "sites": [["Ag", "2a", 0.75, 0.25, 0], ["Ba", "2c", 0.25, 0.25, 0.3339], ["S", "2c", 0.25, 0.25, 0.8238], ["F", "2b", 0.75, 0.25, 0.5]], "relaxed_in": "r²SCAN", "starting_structure": "a calculated one from the Materials Project"}, "values": {"r²SCAN_gap_without_the_coupling_eV": 1.9, "r²SCAN_gap_with_the_coupling_eV": 1.9, "valence_top_at": "Γ", "conduction_bottom_at": "Γ", "valence_spin_splitting_meV": 0, "valence_spin_splitting_coefficient_α_eV_Å": 0, "conduction_spin_splitting_meV": 0, "conduction_spin_splitting_coefficient_α_eV_Å": 0}, "ground_state": {"method": "r²SCAN", "program": "dft", "energy_above_hull_meV_per_atom": 0, "magnetic_order": "none"}, "notes_on_the_results": {"notes": ["Without the coupling, neither edge is a threefold level that lies clear of the other bands, so no split-off energy is given."]}, "run_times": {"this_property": ["r²SCAN+SOC single point with band energies (8 atoms, 64 k-points, with a search for the band edges): 38 s on 16 vCPUs (AMD EPYC)."]}}